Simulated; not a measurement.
{"material": "amorphous Ta₆₄Al₁₉Hf₁₇ oxide", "nominal_atomic_percent": {"Al": 5.89, "Hf": 5.27, "O": 68.99, "Ta": 19.84}, "how_its_cells_were_made": "The learned potential PET-MAD-S 1.6 cooled 6 melts of about 101 atoms (starting temperature 3900 to 4400 K) at 85 to 96 K/ps, with its pressure corrected to DFT's, to 45% of their starting temperature, and then to 300 K in a few ps. VASP, in r²SCAN+rVV10 without spin, then relaxed each glass's atoms and volume at 0 K. Springs kept the hot anions from pairing. So fast a quench leaves more disorder than a real glass has, and the composition may really crystallise or unmix.", "cell": "Number 1 of 6. One cell's values scatter about the glass's.", "atoms_in_the_cell": {"Al": 6, "Hf": 5, "O": 69, "Ta": 20}, "structure": {"method": "A learned potential's quench, last relaxed in r²SCAN+rVV10 by our DFT code.", "cubic_cell_side_angstrom": 11.002, "positions_angstrom": {"Al": [[7.05, 8.71, 2.93], [4.86, 2.7, 9.1], [2.06, 3.17, 9.68], [10.68, 7.86, 3.14], [1.03, 0.19, 6.51], [8.08, 6.95, 7.85]], "Hf": [[9.3, 9.76, 8.05], [6.44, 0.33, 6.77], [9.4, 10.31, 4.72], [7.68, 2.11, 9.0], [3.3, 7.52, 10.06]], "O": [[7.52, 6.61, 10.88], [9.33, 7.82, 6.97], [1.51, 1.84, 6.67], [2.1, 5.29, 2.57], [1.4, 8.19, 6.67], [3.34, 3.1, 8.39], [8.51, 9.8, 10.92], [5.41, 7.61, 10.07], [7.33, 2.43, 6.85], [0.96, 7.07, 4.23], [9.06, 5.61, 8.46], [0.85, 3.79, 8.52], [7.82, 4.73, 2.1], [5.88, 6.11, 5.4], [10.51, 10.29, 6.48], [2.57, 9.32, 10.15], [9.74, 3.09, 6.18], [0.35, 10.19, 0.34], [9.69, 0.95, 1.66], [3.98, 3.07, 2.56], [5.68, 1.4, 8.34], [4.52, 2.08, 10.72], [7.69, 8.47, 8.69], [2.57, 9.13, 2.84], [0.06, 9.69, 2.97], [10.31, 8.3, 9.4], [6.46, 6.29, 7.87], [2.14, 10.31, 5.36], [5.96, 1.17, 2.23], [10.24, 6.08, 2.8], [7.27, 1.51, 10.84], [2.61, 4.05, 0.12], [4.77, 10.25, 6.65], [3.61, 0.57, 3.62], [3.9, 7.74, 5.65], [6.39, 1.09, 4.91], [3.52, 5.07, 6.56], [1.32, 1.22, 2.35], [5.89, 10.31, 10.11], [8.97, 1.5, 4.17], [3.8, 7.99, 8.07], [4.11, 2.42, 5.52], [5.0, 5.5, 2.85], [10.73, 3.63, 3.02], [4.3, 10.43, 1.12], [9.35, 3.11, 8.82], [10.66, 10.94, 8.93], [0.31, 6.13, 7.78], [10.71, 5.38, 5.61], [6.3, 3.78, 9.24], [10.0, 5.62, 0.06], [8.15, 4.72, 4.92], [4.28, 5.75, 8.96], [3.75, 7.35, 1.06], [7.55, 7.02, 3.04], [6.31, 3.42, 4.05], [1.75, 3.95, 4.96], [8.33, 9.9, 2.99], [2.05, 10.46, 7.86], [7.96, 10.11, 6.06], [7.99, 0.26, 8.28], [0.26, 0.66, 4.51], [1.55, 6.6, 10.2], [9.85, 8.29, 4.66], [5.11, 5.0, 0.36], [6.37, 8.75, 1.3], [5.42, 8.88, 3.58], [9.68, 8.06, 1.59], [1.8, 1.47, 10.08]], "Ta": [[4.65, 6.44, 6.91], [9.78, 10.02, 1.28], [3.23, 9.18, 6.66], [0.71, 5.12, 3.85], [5.04, 1.85, 3.74], [10.26, 4.21, 7.6], [10.96, 7.26, 6.05], [10.81, 6.58, 9.59], [3.63, 4.62, 1.63], [5.97, 5.63, 9.88], [4.29, 8.86, 2.08], [6.86, 8.8, 10.43], [1.34, 10.74, 9.73], [1.89, 10.77, 3.49], [2.75, 3.2, 6.41], [6.61, 5.42, 3.8], [5.62, 0.79, 0.4], [10.63, 1.79, 3.02], [8.77, 6.13, 1.44], [7.99, 2.86, 5.18]]}}, "density": {"method": "The volume that VASP's r²SCAN+rVV10 gave after the learned potential's quench.", "known_error": "It was 4% from the measured density (root mean square) in 45 oxide glasses and dense films.", "g_per_cm3": 7.2}, "thermal_conductivity": {"method": "Calculated by the harmonic theory of Allen and Feldman, in r²SCAN+rVV10 without spin, by our plane-wave PAW DFT code. That relaxed the cell's atoms again at its volume, to 0.003 eV/Å, and found its force constants by perturbation theory, at 500 eV and Γ. They were interpolated to 4×4×4 wavevectors, with the long-ranged forces of the Born charges. A mode's diffusivity sums its couplings to the others by the heat flux, and we gave that sum's delta function a Gaussian's standard deviation of 1.2 meV, which is four spacings of the lower half of the modes. The modes have Bose–Einstein statistics, and the structure is frozen at every temperature. Anharmonicity, the long free paths of sound waves, any electrons' heat and a film's interfaces are left out.", "known_error": "It usually reads low, and it failed its check on films. For about 55 bulk oxide glasses at room temperature, it gave a median 0.8 of the measured value, and 0.65 to 1.1 for eight in ten. About a quarter of those were measured as diffusivities, which we multiplied by our own heat capacities. For 19 oxide and nitride films the median was 0.8 too, but that range was 0.5 to 1.6, and it predicted the changes between one laboratory's films no better than assuming none. In–Zn and In–Ga–Zn oxides read 0.45 to 0.75, and no oxide of Hf or Zr could be checked. Other temperatures are nearly unchecked, and the cold values can be much lower still, as Si₃N₄'s was at 100 K.", "at_300_k_w_per_m_k": 0.725, "along_x_y_and_z_at_300_k_w_per_m_k": [0.76, 0.694, 0.721], "by_temperature_w_per_m_k": {"100 K": 0.369, "150 K": 0.503, "200 K": 0.6, "250 K": 0.671, "300 K": 0.725, "400 K": 0.797, "500 K": 0.839, "600 K": 0.866}}, "dielectric_response": {"method": "Perturbation theory in r²SCAN+rVV10 by our DFT code, on a shifted 2×2×2 mesh, with the ions' part from the harmonic modes at Γ. One soft mode can dominate that part in a cell.", "known_error": "These weren't themselves checked against measurements. In 356 oxide cells both constants were a median 2% above those of a method in VASP, whose static constant erred by about 25% against measured oxides. That one was 1.6 to 1.8 times too high for five of nine films with much La or Zr, and only 0.4 to 0.6 of the four highest measured constants, those of Nb₂O₅, SrTa₂O₆, LaLuO₃ and a bismuth borate.", "electronic_dielectric_constant": 4.04, "static_dielectric_constant": 17.4, "mean_born_charges_e": {"Al": 3.11, "Hf": 5.21, "O": -2.38, "Ta": 5.99}}, "run_times": ["r²SCAN+rVV10 relaxation, perturbation theory with a field and Allen–Feldman sums in our DFT code (100 atoms): 566 s on 16 vCPUs (AMD EPYC)."]}